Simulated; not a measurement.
{"formula": "MgSO4", "space_group": "F-43m", "property": "relaxed structure and formation energy", "method": {"name": "r²SCAN", "program": "dft", "known_error": "On oxides and halides in our tests, it missed measured formation enthalpies by 0.07 eV per atom and volumes by 1% on average. Its competing phases and elements may have used any of our builds. Put on one zero, their energies agreed within 0.13 meV per atom in nine of ten, but about one magnetic run in fifty ended in another state."}, "notes": ["A learned potential took the relaxation's first steps, and DFT finished it. No distortion of lower symmetry was looked for, except any that an order of spins or orbitals brings, so the crystal may be unstable against one.", "The hull is built from a list of measured and predicted phases of these elements, in the same method. Most of those were relaxed by a learned potential and then loosely by DFT, which in a few left the potential's cell as it was.", "The formation energy is relative to hcp Mg, orthorhombic S₈ and O₂ molecules.", "The gap in r²SCAN is typically 20 to 30% too narrow, by our tests."], "structure": {"cell": {"a": 7.804}, "sites": [["Mg", "4a", 0, 0, 0], ["S", "4c", 0.25, 0.25, 0.25], ["O", "16e", 0.1416, 0.1416, 0.1416]], "relaxed_in": "r²SCAN", "before_relaxation": {"source": "a calculated one from the Open Quantum Materials Database", "space_group": "F-43m", "cell": {"a": 7.728}, "sites": [["Mg", "4a", 0, 0, 0], ["S", "4c", 0.25, 0.25, 0.25], ["O", "16e", 0.1406, 0.1406, 0.1406]]}}, "values": {"formation_energy_eV_per_atom": -2.044, "energy_above_hull_meV_per_atom": 79, "cohesive_energy_eV_per_atom": 4.72, "band_gap_eV": 6.06, "gap_is_direct": true, "least_direct_gap_eV": 6.06, "density_g_per_cm3": 1.68, "volume_Å3_per_atom": 19.8, "magnetic_order": "none", "dimensions_of_bonding": 3, "is_polar": false, "nearest_neighbours_Å": {"S–O": 1.47, "Mg–O": 1.91}, "neighbours": {"Mg": "4 O at 1.91 Å [MgO₄ tetrahedron]", "S": "4 O at 1.47 Å", "O": "1 S at 1.47 Å and 1 Mg at 1.91 Å"}, "lowest_mixture_of_other_formulas": [{"formula": "Mg3O(SO4)2", "space_group": "P2_1/m", "share_of_atoms": 0.583, "formation_energy_eV_per_atom": -2.224, "structure_is_by_analogy": true}, {"formula": "MgS2O7", "space_group": "P-1", "share_of_atoms": 0.417, "formation_energy_eV_per_atom": -1.793, "structure_is_from": "the Materials Project"}], "energy_above_that_mixture_meV_per_atom": 0}, "measured": ["Measured on MgSO4 (phase not stated): cohesive energy 2708.1 kJ/mol (298.15 K, atomisation enthalpy at 298 K).", "Measured on MgSO4 (phase not stated): cohesive energy 4.668 eV per atom (from formation enthalpy).", "Measured on MgSO4 (phase not stated): cohesive energy 2708.1 kJ/mol (enthalpy of atomisation at 298 K).", "Measured on MgSO4 (orthorhombic, Cmcm): density 2.96 g/cm³.", "Measured on MgSO4 (orthorhombic): density 2.93 g/cm³ (observed density).", "Measured on MgSO4 (phase not stated): density 2.96 g/cm³.", "Measured on MgSO4 (Cmcm): formation enthalpy -1284.9 kJ/mol (298 K).", "Measured on MgSO4 (orthorhombic): formation enthalpy -1278.2 kJ/mol (298 K).", "Measured on MgSO4 (Pnma): volume 11.30 Å³/atom (4 K, diffraction).", "Measured on MgSO4 (Pnma): volume 11.35 Å³/atom (diffraction)."], "notes_on_the_results": {"notes": ["Through its 4 O, Mg shares corners with 4 S. Through its 4 O, S shares corners with 4 Mg.", "The crystal lies 79 meV per atom above another structure of this formula, a measured one (COD 2300128) in space group Cmcm. That structure has a formation energy of −2.123 eV per atom and 11.0 Å³ per atom, and is listed with 12 atoms in its primitive cell. On its own mesh of k-points, that structure's gap is 6.6 eV in r²SCAN.", "No moments survive from a start with parallel spins.", "The band gap is direct, at Γ. The valence bands are as high at L, to within 0.01 eV."]}, "run_times": {"relaxation_and_ground_state": ["The learned potential PET-MAD, first guess at the structure, which DFT may not use (6 atoms): 14 s on 4 vCPUs (AMD EPYC).", "r²SCAN single point, 2 runs (6 atoms): 5 s (7×7×7 k-mesh) and 6 s (4×4×4 k-mesh, spin-polarised) on 4 vCPUs (AMD EPYC).", "r²SCAN relaxation (6 atoms, 4×4×4 k-mesh, 5 steps): 6 s on 4 vCPUs (AMD EPYC).", "r²SCAN single point with band energies, 2 runs (6 atoms, 4×4×4 k-mesh): 5 s (bands at 12 k-points) and 7 s (bands at 33 k-points) on 4 vCPUs (AMD EPYC).", "Together these used 2.9 vCPU-minutes."]}}